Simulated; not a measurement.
{"material": "amorphous B₄₅Si₃₂N₂₃ at 2.459 g/cm³", "family": "covalent amorphous films", "design": {"base": "B", "second": "N", "second_percent": 23, "third": "Si", "third_percent": 32, "fourth": null, "fourth_percent": 0, "packing": 92}, "nominal_atomic_percent": {"B": 45.0, "N": 23.0, "Si": 32.0}, "method": "One cell of this glass, which learned potentials quenched from the melt and DFT then relaxed. One cell's values scatter about the glass's. Springs hindered gas molecules from forming while it was hot, and where there is Si they also hinder any O from bonding to C or H. The density is an input. So fast a quench leaves far more dangling bonds than a real film has, and the composition may really crystallise or unmix. VASP then calculated the cells in r²SCAN+rVV10 at one k-point, without spin. A cell counts as relaxed if no force is over 0.15 eV/Å. A learned potential proposes how the ions follow a strain or a field, and directions in which it slides are pinned. That can leave one cell's modulus a fifth too high. The moduli are Voigt's averages, an upper bound. Neighbours are counted within 0.4 Å of the sum of their covalent radii but not across four-membered rings, and their means are over the atoms other than hydrogen. The mean bond length averages each kind of bond's median, and leaves out bonds to hydrogen. The formation energy is from the elements' crystals and molecules, whose runs had their own cutoff and k-meshes, with no correction. The electrons' responses are plain r²SCAN's. The spectrum is of independent electrons on a finer mesh, with the empty bands raised by HSE06's shift. The index is at 633 nm, from ε∞ in a finite field, with that spectrum's dispersion. A defect's absorption can pull a cell's index below √ε∞.", "check_against_measurements": {"summary": "Against measurements on deposited films, at their measured densities, this method's mean error, and its root-mean-square error in a change, were: Young's modulus 15% high and 31% (9 cases, and 4 with no value); index 31% high and 76% (10 cases, and 7 with no value); dielectric constant κ 4% low and 23% (13 cases, and 1 with no value). Over amorphous materials of all sorts, they were 1% high and 2% for 50 bond lengths, and 1% high and 13% for 53 coordination numbers. The index did no better than predicting no change. No formation energy or thermal conductivity was compared.", "properties": {"Young's modulus": {"bar": "missed, with an error in a change of 31%, against a bar of 22% and 143% for predicting no change", "least_change_taken_as_resolved": "37%"}, "dielectric constant κ": {"bar": "missed, with an error in a change of 23%, against a bar of 15% and 40% for predicting no change", "least_change_taken_as_resolved": "27%"}, "mean bond length": {"bar": "missed, with an error in a change of 2.7% among films, against a bar of 2% and 22% for predicting no change", "least_change_taken_as_resolved": "4%"}, "mean coordination number": {"bar": "missed, with an error in a change of 13% (15% among films), against a bar of 10% and 69% for predicting no change", "least_change_taken_as_resolved": "17%"}}, "failed": {"refractive index": "an error in a change of 76%, against a bar of 3.5% and 18% for predicting no change"}}, "caution": "Some of these results are doubtful; see the notes after them.", "atoms_in_the_cell": {"B": 45, "N": 23, "Si": 32}, "density_g_per_cm3": 2.459, "youngs_modulus_gpa": 174.584, "mean_coordination": 4.1, "mean_bond_length_angstrom": 1.84, "formation_energy_ev_per_atom": -0.262, "pressure_gpa": 5.232, "bulk_modulus_gpa": 122.521, "shear_modulus_gpa": 69.142, "hse06_gap_between_levels_at_gamma_ev": 0.928, "failures": ["It gave no response to a field. Its ε∞ was very uneven or far too large, as a level in the gap can make it, and is left out."], "structure_from_the_learned_potential": {"cubic_cell_side_angstrom": 10.486, "positions_angstrom": {"B": [[6.069, 2.398, 1.246], [2.094, 7.601, 7.968], [7.792, 2.848, 1.204], [8.276, 2.462, 9.961], [6.782, 2.047, 9.214], [4.485, 7.109, 8.028], [1.228, 7.218, 5.809], [10.427, 6.365, 7.747], [6.504, 4.017, 0.643], [3.176, 7.84, 10.099], [3.492, 2.134, 2.81], [5.813, 0.671, 9.298], [5.724, 0.54, 4.088], [3.227, 0.407, 2.662], [1.786, 7.427, 1.618], [4.443, 1.315, 1.644], [0.365, 6.918, 3.632], [4.16, 10.379, 6.905], [5.022, 0.013, 2.582], [4.532, 1.026, 5.291], [6.085, 5.322, 7.645], [9.579, 1.628, 9.29], [1.766, 10.292, 2.085], [5.522, 3.07, 10.029], [0.72, 0.941, 6.727], [8.372, 5.02, 7.449], [2.35, 0.495, 9.618], [7.1, 1.359, 0.277], [7.067, 3.71, 9.35], [9.851, 6.992, 1.423], [0.744, 7.118, 9.916], [4.837, 1.377, 7.012], [5.857, 2.251, 4.485], [6.392, 1.404, 7.718], [7.511, 7.634, 0.914], [5.009, 6.401, 5.69], [5.512, 5.841, 3.326], [3.065, 1.182, 4.258], [5.454, 1.913, 2.821], [9.522, 6.048, 5.507], [3.934, 3.302, 9.617], [5.622, 10.363, 7.81], [4.074, 10.213, 4.032], [8.165, 4.079, 0.124], [5.972, 6.437, 9.948]], "N": [[7.299, 6.902, 10.178], [6.92, 5.547, 3.73], [7.019, 2.946, 5.107], [7.16, 4.465, 8.066], [3.658, 8.884, 4.504], [3.338, 7.703, 8.728], [1.786, 7.839, 0.19], [3.069, 7.387, 2.191], [9.311, 5.661, 8.298], [6.912, 8.288, 3.662], [5.846, 5.376, 6.224], [0.956, 6.97, 8.548], [8.502, 5.169, 6.015], [10.045, 6.728, 0.055], [8.503, 7.154, 1.852], [9.509, 6.631, 4.189], [0.101, 6.491, 6.35], [4.57, 6.363, 4.274], [4.569, 7.376, 6.628], [5.399, 6.169, 8.631], [0.527, 7.11, 2.231], [1.558, 7.044, 4.427], [2.058, 8.025, 6.634]], "Si": [[9.721, 10.073, 9.952], [7.89, 10.119, 0.893], [2.454, 0.626, 7.706], [7.749, 2.059, 6.395], [3.189, 7.387, 3.859], [6.162, 8.816, 2.099], [9.648, 0.001, 7.702], [3.144, 4.668, 0.504], [8.787, 0.118, 3.039], [1.935, 3.768, 9.286], [8.991, 2.367, 2.703], [7.972, 6.909, 3.448], [4.445, 7.628, 1.103], [0.396, 3.221, 3.739], [4.091, 1.254, 10.201], [0.463, 10.056, 3.444], [0.586, 1.573, 1.873], [3.596, 8.729, 6.177], [2.867, 4.423, 6.0], [2.133, 3.414, 2.179], [3.983, 2.951, 4.586], [7.472, 10.17, 6.777], [7.223, 9.812, 4.491], [1.436, 3.006, 7.054], [5.206, 5.359, 1.335], [1.411, 9.727, 0.26], [3.811, 3.021, 7.65], [8.74, 5.804, 9.913], [7.069, 4.676, 5.198], [0.912, 1.852, 10.07], [1.165, 1.228, 4.85], [9.775, 2.39, 7.459]]}}, "structure_relaxed_by_dft": {"cubic_cell_side_angstrom": 10.486, "positions_angstrom": {"B": [[6.285, 2.512, 1.364], [2.122, 7.584, 7.95], [7.901, 3.173, 1.338], [8.304, 2.473, 9.961], [6.883, 2.04, 9.14], [4.514, 7.088, 8.003], [1.251, 7.219, 5.794], [10.45, 6.374, 7.708], [6.599, 4.096, 0.638], [3.212, 7.859, 10.079], [3.467, 2.075, 2.859], [5.767, 0.592, 9.354], [5.704, 0.562, 4.071], [3.165, 0.333, 2.733], [1.784, 7.413, 1.596], [4.239, 1.198, 1.674], [0.363, 6.935, 3.61], [4.119, 10.413, 6.912], [4.971, 0.014, 2.598], [4.523, 0.999, 5.302], [6.088, 5.285, 7.61], [9.595, 1.605, 9.365], [1.728, 10.206, 2.112], [5.676, 2.981, 10.131], [0.643, 0.839, 6.732], [8.387, 5.039, 7.404], [2.318, 0.404, 9.605], [6.791, 1.388, 0.165], [7.136, 3.732, 9.328], [9.845, 7.039, 1.386], [0.768, 7.114, 9.882], [4.863, 1.396, 7.014], [5.809, 2.281, 4.435], [6.411, 1.424, 7.649], [7.512, 7.693, 0.855], [4.973, 6.349, 5.679], [5.501, 5.851, 3.308], [3.045, 1.137, 4.321], [5.424, 1.849, 2.717], [9.521, 6.084, 5.477], [4.036, 3.161, 9.739], [5.595, 10.394, 7.839], [4.072, 10.199, 4.091], [8.258, 4.132, 0.094], [6.024, 6.415, 9.879]], "N": [[7.321, 6.952, 10.113], [6.909, 5.6, 3.7], [7.038, 2.949, 5.002], [7.191, 4.478, 8.042], [3.702, 8.841, 4.515], [3.378, 7.675, 8.714], [1.813, 7.822, 0.166], [3.065, 7.368, 2.183], [9.319, 5.696, 8.245], [6.9, 8.33, 3.645], [5.83, 5.323, 6.194], [0.993, 6.938, 8.524], [8.503, 5.188, 5.969], [10.044, 6.783, 0.016], [8.494, 7.24, 1.813], [9.5, 6.678, 4.164], [0.105, 6.517, 6.315], [4.539, 6.314, 4.256], [4.6, 7.363, 6.61], [5.42, 6.137, 8.602], [0.522, 7.108, 2.205], [1.558, 7.04, 4.408], [2.078, 8.036, 6.624]], "Si": [[9.636, 10.049, 10.002], [7.765, 10.238, 0.889], [2.368, 0.681, 7.708], [7.735, 2.043, 6.319], [3.187, 7.377, 3.853], [6.138, 8.862, 2.128], [9.646, 10.311, 7.704], [3.188, 4.582, 0.566], [8.703, 0.239, 3.027], [2.048, 3.742, 9.326], [9.001, 2.511, 2.799], [7.967, 6.962, 3.414], [4.454, 7.624, 1.133], [0.451, 3.211, 3.847], [4.021, 1.139, 10.227], [0.362, 10.092, 3.416], [0.556, 1.606, 1.908], [3.625, 8.721, 6.188], [2.901, 4.452, 6.098], [2.147, 3.395, 2.247], [3.947, 2.927, 4.648], [7.462, 10.159, 6.797], [7.226, 9.857, 4.512], [1.415, 3.083, 7.162], [5.226, 5.388, 1.281], [1.349, 9.712, 0.266], [3.826, 2.984, 7.735], [8.766, 5.859, 9.853], [7.068, 4.679, 5.149], [0.959, 1.824, 10.094], [1.137, 1.16, 4.878], [9.769, 2.271, 7.467]]}}, "notes_on_the_results": {"known_limit": "A later test found that the cells of amorphous B₄₅Si₃₂N₂₃ at 2.459 g/cm³ (a packing of 92) have partly unmixed. On average, N is 44% of the atoms in a cell's richer half and 2% in the other, where a random mix would give about 30% and 16%. The means over the cells may therefore depend on their size, and needn't be a uniform film's. "}, "run_times": ["melt and quenches on learned NEPs in LAMMPS, and an anneal on PET-MAD-S 1.6, 6 runs (100 atoms): 3,768 to 6,549 s each on 4 vCPUs (AMD EPYC).", "r²SCAN+rVV10 relaxation in VASP, 6 runs (100 atoms): 401 to 1,263 s each on 16 vCPUs (AMD EPYC, Intel Xeon).", "r²SCAN response to a field in VASP, 4 runs (100 atoms): 969 to 2,543 s each on 16 vCPUs (AMD EPYC, Intel Xeon).", "r²SCAN+rVV10 force constants in VASP, 4 runs (100 atoms): 301 to 694 s each on 16 vCPUs (AMD EPYC, Intel Xeon).", "r²SCAN+rVV10 elastic constants in VASP, 6 runs (100 atoms): 505 to 1,773 s each on 16 vCPUs (AMD EPYC, Intel Xeon).", "HSE06 levels in VASP, 4 runs (100 atoms): 54 to 96 s each on 16 vCPUs (AMD EPYC, Intel Xeon).", "r²SCAN optical spectrum in VASP, 4 runs (100 atoms): 251 to 494 s each on 16 vCPUs (AMD EPYC, Intel Xeon)."]}